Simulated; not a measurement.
{"material": "ZrC on InAlAs₂(110)", "family": "semiconductors under one contact", "design": {"semiconductor": "InAlAs2", "face": "(110)", "contact": "ZrC"}, "name": "ZrC on InAlAs₂(110)", "semiconductor": "InAlAs2", "semiconductor_face": "(110)", "contact": "ZrC", "contact_structure": "rock salt", "contact_space_group": "Fm-3m", "spin": "none, so any magnetic order is left out", "terminating_element": null, "segregated_element": null, "method": "Periodic cells of alternating semiconductor and contact, each with two interfaces and its own orientation of the contact, which takes the strain. The learned potential PET-MAD chose each cell's endings and arrangement. Our DFT code then relaxed all but the semiconductor's middle in r²SCAN (PAW, 480 eV). A barrier joins r²SCAN's Fermi level to the bulk's HSE06 band edges through the electrostatic potential in that middle, with spin–orbit coupling in the valence edge. It and the interface energy are means of the cell's two interfaces. The interface energy is against the bulk semiconductor and the strained contact, whose strain energy is the learned potential's, at the chemical potentials given, which are in the middle of any range that is left free, and against the pure element for any added atoms. That with no reservoir has each cell at the potentials that favour it least, of those that the two crystals allow with the difference between the two mixed elements held as given. A relaxation has settled once its forces are under 0.12 eV/Å and the next step promises under 0.03 eV, or once they are under 0.35 eV/Å and two steps have gained under 0.03 eV.", "check_against_measurements": {"summary": "The calculated electron barriers were compared with 84 published values, for cleanly laid metals and a few silicides on 16 semiconductors, and their difference between two semiconductors under one contact was 0.42 eV off (root mean square), or 0.38 eV without two partly finished cases. Diamond, SiC, GaN and ZnO were then set aside, as their barriers had been 0.6 to 1.2 eV off in separate checks of changing the contact, and on the other eleven it was 0.30 eV off, against 0.58 eV for predicting none, with barriers that were 0.16 eV too low on average, and nearly 0.4 eV on ZnS, ZnTe and CdTe. The difference between two contacts on one III–V crystal was worse than predicting none, and so was that between two nitrides or other such compounds on Si or Ge. On Ge, counting a later comparison, six of the seven contacts that were calculated under 0.35 eV measure 0.49 to 0.60. The ordered alloys, InAs, GaSb, AlSb, AlP, BP, BAs, BeTe, CdSe, the polar faces of CdS, compound contacts on any of these but Si and Ge, hole barriers, interface energies and the effect of changing the face are unchecked.", "properties": {"electron barrier": {"bar": "missed, with an error in a change of 0.42 eV, against a bar of 0.40 and 1.50 for predicting no change, once two partly finished cases are counted", "least_change_taken_as_resolved": "0.45 eV"}}, "failed": {"a barrier's change between two contacts on one III–V crystal": "an error in a change of 0.22 eV, against a bar of 0.40 and 0.17 for predicting no change", "a barrier's change between two nitrides or other such compounds on Si or Ge": "an error in a change of 0.36 eV, against a bar of 0.40 and 0.26 for predicting no change"}}, "notes": ["with one cell, the barrier is that of the arrangement found, and another search could give a different one", "arsenic's chemical potential is against its layers as r²SCAN relaxed them, which lie much further apart than in grey arsenic", "every interface is clean and at 0 K; the search lets the outer 3 to 4 Å of each crystal mix, which for a reactive metal can take up most or all of the contact, as that may be only 11 Å thick", "the search is short and can miss the lowest arrangement, and the barriers have no image lowering or band bending", "the k-mesh is shifted to leave out the zone's centre, so states at a band's very edge aren't sampled; a negative barrier means that the Fermi level lies in the band, and its size is rough", "VASP supplied the band edges' small steps from the k-mesh to the true extrema, and the spin–orbit shift", "the two mixed elements' chemical potentials differ as the energies of formation of InAs and AlAs do, or as nearly as the contact allows", "InAlAs₂ is an ordered crystal, which stands for the alloy with equal parts"], "electron_barrier_eV": 0.53, "hole_barrier_eV": 0.83, "hse06_band_gap_eV": 1.36, "interface_energy_J_per_m2": 0.31, "interface_energy_with_no_reservoir_J_per_m2": 1.21, "values_are": "means over the cells", "cells_without_a_result": 0, "barrier_standard_error_eV": 0.21, "barrier_standard_error_is": "from the difference between a cell's two interfaces", "chemical_potentials_against_the_elements_eV": {"In": -0.37, "Al": -0.85, "As": -0.37, "Zr": -1.07, "C": -1.07}, "cells": [{"contact_face": "(111)", "contact_strains_percent": [2.3, -0.2], "area_angstrom2": 98.1, "formula": "C50Al24As54In29Zr60", "electron_barrier_eV": 0.53, "hole_barrier_eV": 0.83, "interface_energy_J_per_m2": 0.31, "rough_electron_barriers_at_the_semiconductors_upper_and_lower_faces_from_the_field_in_its_middle_eV": [0.31, 0.74], "k_mesh": [4, 2, 1], "largest_force_eV_per_angstrom": 0.061, "relaxation_settled": true, "thickest_mixed_layer_angstrom": 0.0, "contact_atoms": 110, "contact_atoms_over_3.6_angstrom_from_the_semiconductors": 90, "structure_from_the_learned_potential": {"lattice_angstrom": [[0.0, 5.901, 0.0], [-16.622, 0.0, 0.0], [7.571, -2.795, 43.223]], "species": ["Zr", "Zr", "Zr", "Zr", "Zr", "Zr", "Zr", "Zr", "Zr", "Zr", "C", "C", "C", "C", "C", "C", "C", "C", "C", "C", "Zr", "Zr", "Zr", "Zr", "Zr", "Zr", "Zr", "Zr", "Zr", "Zr", "As", "As", "As", "As", "As", "In", "In", "In", "In", "In", "Al", "Al", "Al", "As", "As", "As", "Al", "As", "As", "As", "As", "In", "In", "As", "In", "In", "Al", "Al", "Al", "Al", "As", "As", "As", "As", "As", "As", "As", "As", "In", "In", "In", "In", "Al", "As", "Al", "As", "Al", "As", "Al", "As", "As", "As", "As", "As", "In", "In", "In", "In", "Al", "As", "Al", "As", "Al", "As", "Al", "As", "As", "As", "As", "As", "In", "In", "In", "In", "Al", "As", "Al", "As", "Al", "As", "Al", "As", "As", "As", "As", "In", "In", "As", "In", "In", "As", "As", "Al", "Al", "Al", "As", "As", "Al", "In", "In", "In", "In", "As", "As", "As", "As", "As", "Zr", "Zr", "Zr", "Zr", "Zr", "Zr", "Zr", "Zr", "Zr", "Zr", "C", "C", "C", "C", "C", "C", "C", "C", "C", "C", "Zr", "Zr", "Zr", "Zr", "Zr", "Zr", "Zr", "Zr", "Zr", "Zr", "C", "C", "C", "C", "C", "C", "C", "C", "C", "C", "Zr", "Zr", "Zr", "Zr", "Zr", "Zr", "Zr", "Zr", "Zr", "Zr", "C", "C", "C", "C", "C", "C", "C", "C", "C", "C", "Zr", "Zr", "Zr", "Zr", "Zr", "Zr", "Zr", "Zr", "Zr", "Zr", "C", "C", "C", "C", "C", "C", "C", "C", "C", "C"], "cartesian_positions_angstrom": [[-5.862, 4.947, -18.724], [-4.202, 2.001, -18.708], [-7.529, 2.011, -18.712], [-2.545, 4.943, -18.686], [-9.194, 4.968, -18.69], [-15.835, 4.968, -18.632], [-12.515, 4.976, -18.632], [-10.86, 2.026, -18.646], [-0.872, 2.014, -18.641], [-14.175, 2.026, -18.598], [-4.211, 5.893, -17.269], [-7.544, 5.924, -17.267], [-5.874, 2.962, -17.266], [-2.542, 2.973, -17.225], [-9.19, 2.998, -17.222], [-0.855, 5.94, -17.187], [-10.842, 5.97, -17.158], [-15.838, 2.992, -17.13], [-12.511, 2.997, -17.124], [-14.178, 5.979, -17.113], [-7.49, 3.99, -16.112], [-5.849, 0.961, -16.108], [-9.134, 1.057, -16.084], [-2.596, 0.97, -16.073], [-10.828, 4.022, -16.023], [-4.224, 3.902, -16.038], [-0.917, 4.017, -16.016], [-14.183, 4.047, -15.965], [-15.873, 1.018, -15.966], [-12.487, 1.021, -15.96], [-4.26, 1.845, -14.081], [-5.945, 4.94, -13.984], [-2.666, 4.977, -13.961], [-15.963, 4.876, -13.829], [-12.339, 4.851, -13.78], [-8.947, 4.993, -13.611], [-10.578, 2.263, -13.612], [-1.427, 2.416, -13.588], [-14.185, 2.471, -13.558], [-7.146, 2.264, -13.604], [-4.185, 6.076, -12.046], [-16.492, 5.82, -11.484], [-12.45, 5.83, -11.43], [-1.932, 1.272, -11.35], [-14.473, 1.315, -11.297], [-6.385, 1.311, -11.308], [-8.42, 5.861, -11.138], [-10.472, 1.348, -11.204], [-4.131, 4.672, -9.64], [-16.594, 4.518, -9.378], [-12.502, 4.547, -9.328], [-2.12, 3.001, -9.381], [-6.142, 3.024, -9.356], [-8.314, 4.488, -9.16], [-14.544, 2.936, -9.244], [-10.434, 2.998, -9.194], [-4.142, 5.852, -7.378], [-0.032, 5.894, -7.292], [-12.48, 5.896, -7.251], [-8.27, 5.945, -7.209], [-2.094, 1.362, -7.308], [-6.181, 1.364, -7.296], [-14.559, 1.307, -7.226], [-10.398, 1.308, -7.22], [-12.467, 4.554, -5.194], [-8.311, 4.554, -5.194], [-4.156, 4.554, -5.194], [0.0, 4.554, -5.194], [-14.545, 2.951, -5.194], [-10.389, 2.951, -5.194], [-6.233, 2.951, -5.194], [-2.078, 2.951, -5.194], [-12.467, 0.0, -3.117], [-14.545, 1.348, -3.117], [-8.311, 0.0, -3.117], [-10.389, 1.348, -3.117], [-4.156, 0.0, -3.117], [-6.233, 1.348, -3.117], [0.0, 0.0, -3.117], [-2.078, 1.348, -3.117], [-12.467, 4.554, -1.039], [-8.311, 4.554, -1.039], [-4.156, 4.554, -1.039], [0.0, 4.554, -1.039], [-14.545, 2.951, -1.039], [-10.389, 2.951, -1.039], [-6.233, 2.951, -1.039], [-2.078, 2.951, -1.039], [-12.467, 0.0, 1.039], [-14.545, 1.348, 1.039], [-8.311, 0.0, 1.039], [-10.389, 1.348, 1.039], [-4.156, 0.0, 1.039], [-6.233, 1.348, 1.039], [0.0, 0.0, 1.039], [-2.078, 1.348, 1.039], [-12.467, 4.554, 3.117], [-8.311, 4.554, 3.117], [-4.156, 4.554, 3.117], [0.0, 4.554, 3.117], [-14.545, 2.951, 3.117], [-10.389, 2.951, 3.117], [-6.233, 2.951, 3.117], [-2.078, 2.951, 3.117], [-12.467, 0.0, 5.194], [-14.545, 1.348, 5.194], [-8.311, 0.0, 5.194], [-10.389, 1.348, 5.194], [-4.156, 0.0, 5.194], [-6.233, 1.348, 5.194], [0.0, 0.0, 5.194], [-2.078, 1.348, 5.194], [-16.622, 4.556, 7.262], [-12.466, 4.539, 7.273], [-4.158, 4.535, 7.277], [-14.548, 3.001, 7.18], [-2.076, 3.0, 7.182], [-8.308, 4.584, 7.403], [-10.368, 2.965, 7.269], [-6.254, 2.952, 7.286], [-14.583, 1.372, 9.198], [-2.037, 1.369, 9.2], [-16.621, 5.901, 9.308], [-12.543, 5.873, 9.335], [-4.077, 5.861, 9.347], [-10.455, 1.319, 9.302], [-6.18, 1.298, 9.32], [-8.332, 5.818, 9.629], [-14.832, 2.61, 11.443], [-1.741, 2.596, 11.446], [-11.288, 2.435, 11.494], [-5.299, 2.408, 11.502], [-16.594, 4.953, 11.626], [-12.941, 4.911, 11.646], [-3.617, 4.899, 11.652], [-9.58, 4.816, 11.769], [-6.913, 4.804, 11.789], [-14.893, 6.061, 13.737], [-1.657, 6.06, 13.744], [-11.534, 6.076, 13.833], [-5.01, 6.069, 13.846], [-16.588, 3.156, 13.849], [-13.181, 3.15, 13.881], [-3.37, 3.147, 13.889], [-8.264, 6.04, 13.958], [-9.877, 3.155, 14.012], [-6.662, 3.15, 14.029], [-16.584, 1.148, 14.92], [-13.235, 1.155, 14.965], [-3.307, 1.153, 14.974], [-14.898, 4.135, 14.955], [-1.65, 4.133, 14.959], [-11.555, 4.129, 15.049], [-9.922, 1.161, 15.08], [-4.985, 4.125, 15.065], [-6.618, 1.155, 15.093], [-8.272, 4.143, 15.166], [-16.582, 5.114, 16.429], [-14.915, 2.14, 16.442], [-1.627, 2.139, 16.447], [-13.254, 5.111, 16.462], [-3.286, 5.109, 16.472], [-11.594, 2.133, 16.519], [-4.943, 2.131, 16.531], [-9.937, 5.11, 16.559], [-6.602, 5.11, 16.568], [-8.27, 2.135, 16.586], [-3.273, 3.133, 17.785], [-1.617, 6.093, 17.758], [-6.598, 3.126, 17.848], [-4.931, 6.089, 17.824], [-9.938, 3.128, 17.841], [-8.268, 6.087, 17.862], [-13.267, 3.134, 17.775], [-11.607, 6.091, 17.813], [-16.582, 3.136, 17.744], [-14.925, 6.093, 17.752], [-6.597, 1.172, 19.225], [-4.932, 4.119, 19.198], [-9.934, 1.171, 19.216], [-8.265, 4.12, 19.223], [-13.266, 1.171, 19.161], [-11.602, 4.118, 19.183], [-16.583, 1.175, 19.136], [-14.926, 4.121, 19.136], [-3.272, 1.173, 19.175], [-1.617, 4.122, 19.144], [-4.936, 2.156, 20.549], [-3.278, 5.107, 20.526], [-8.262, 2.152, 20.564], [-6.598, 5.102, 20.562], [-11.597, 2.154, 20.532], [-9.929, 5.101, 20.55], [-14.925, 2.158, 20.496], [-13.262, 5.104, 20.508], [-1.62, 2.16, 20.506], [-16.585, 5.109, 20.493], [-8.259, 6.094, 21.911], [-6.599, 3.15, 21.912], [-11.589, 6.089, 21.87], [-9.924, 3.145, 21.894], [-14.924, 6.092, 21.836], [-13.257, 3.144, 21.849], [-1.626, 6.098, 21.854], [-16.586, 3.147, 21.839], [-4.942, 6.098, 21.9], [-3.284, 3.152, 21.878], [-6.598, 1.18, 23.298], [-4.945, 4.128, 23.29], [-9.918, 1.172, 23.27], [-8.258, 4.124, 23.292], [-13.252, 1.165, 23.226], [-11.586, 4.118, 23.249], [-16.589, 1.175, 23.218], [-14.92, 4.121, 23.216], [-3.293, 1.182, 23.266], [-1.63, 4.131, 23.239]]}, "structure_relaxed_in_r2scan": {"lattice_angstrom": [[0.0, 5.901, 0.0], [-16.622, 0.0, 0.0], [7.565, -2.76, 43.201]], "species": ["Zr", "Zr", "Zr", "Zr", "Zr", "Zr", "Zr", "Zr", "Zr", "Zr", "C", "C", "C", "C", "C", "C", "C", "C", "C", "C", "Zr", "Zr", "Zr", "Zr", "Zr", "Zr", "Zr", "Zr", "Zr", "Zr", "As", "As", "As", "As", "As", "In", "In", "In", "In", "In", "Al", "Al", "Al", "As", "As", "As", "Al", "As", "As", "As", "As", "In", "In", "As", "In", "In", "Al", "Al", "Al", "Al", "As", "As", "As", "As", "As", "As", "As", "As", "In", "In", "In", "In", "Al", "As", "Al", "As", "Al", "As", "Al", "As", "As", "As", "As", "As", "In", "In", "In", "In", "Al", "As", "Al", "As", "Al", "As", "Al", "As", "As", "As", "As", "As", "In", "In", "In", "In", "Al", "As", "Al", "As", "Al", "As", "Al", "As", "As", "As", "As", "In", "In", "As", "In", "In", "As", "As", "Al", "Al", "Al", "As", "As", "Al", "In", "In", "In", "In", "As", "As", "As", "As", "As", "Zr", "Zr", "Zr", "Zr", "Zr", "Zr", "Zr", "Zr", "Zr", "Zr", "C", "C", "C", "C", "C", "C", "C", "C", "C", "C", "Zr", "Zr", "Zr", "Zr", "Zr", "Zr", "Zr", "Zr", "Zr", "Zr", "C", "C", "C", "C", "C", "C", "C", "C", "C", "C", "Zr", "Zr", "Zr", "Zr", "Zr", "Zr", "Zr", "Zr", "Zr", "Zr", "C", "C", "C", "C", "C", "C", "C", "C", "C", "C", "Zr", "Zr", "Zr", "Zr", "Zr", "Zr", "Zr", "Zr", "Zr", "Zr", "C", "C", "C", "C", "C", "C", "C", "C", "C", "C"], "cartesian_positions_angstrom": [[-5.853, 4.918, -18.755], [-4.203, 1.972, -18.742], [-7.523, 1.996, -18.747], [-2.545, 4.921, -18.719], [-9.186, 4.949, -18.724], [-15.841, 4.946, -18.66], [-12.515, 4.952, -18.668], [-10.855, 2.015, -18.684], [-0.872, 1.998, -18.687], [-14.178, 2.017, -18.643], [-4.206, 5.877, -17.293], [-7.535, 5.907, -17.275], [-5.872, 2.948, -17.277], [-2.546, 2.964, -17.23], [-9.196, 2.968, -17.234], [-0.859, 5.921, -17.215], [-10.844, 5.957, -17.179], [-15.831, 2.998, -17.166], [-12.505, 3.004, -17.158], [-14.181, 5.958, -17.131], [-7.495, 3.965, -16.123], [-5.842, 0.943, -16.135], [-9.127, 1.036, -16.11], [-2.586, 0.958, -16.113], [-10.835, 4.005, -16.028], [-4.212, 3.872, -16.049], [-0.901, 4.003, -16.026], [-14.186, 4.027, -15.963], [-15.879, 1.018, -16.015], [-12.488, 1.02, -16.01], [-4.233, 1.794, -14.105], [-6.008, 4.934, -14.01], [-2.659, 4.996, -14.0], [-15.897, 5.005, -13.889], [-12.282, 4.988, -13.828], [-9.04, 4.964, -13.635], [-10.664, 2.14, -13.657], [-1.326, 2.352, -13.623], [-14.148, 2.254, -13.62], [-7.176, 2.22, -13.655], [-4.193, 6.098, -12.026], [-16.47, 5.826, -11.486], [-12.437, 5.84, -11.395], [-1.926, 1.258, -11.362], [-14.463, 1.307, -11.272], [-6.417, 1.306, -11.334], [-8.465, 5.837, -11.194], [-10.48, 1.374, -11.195], [-4.144, 4.678, -9.631], [-16.599, 4.523, -9.377], [-12.499, 4.55, -9.299], [-2.116, 3.004, -9.406], [-6.17, 3.024, -9.385], [-8.321, 4.502, -9.175], [-14.541, 2.952, -9.243], [-10.43, 3.009, -9.19], [-4.148, 5.867, -7.377], [-0.035, 5.904, -7.296], [-12.479, 5.914, -7.246], [-8.27, 5.946, -7.221], [-2.098, 1.377, -7.311], [-6.19, 1.382, -7.3], [-14.564, 1.318, -7.227], [-10.392, 1.317, -7.218], [-12.467, 4.554, -5.194], [-8.311, 4.554, -5.194], [-4.156, 4.554, -5.194], [0.0, 4.554, -5.194], [-14.545, 2.951, -5.194], [-10.389, 2.951, -5.194], [-6.233, 2.951, -5.194], [-2.078, 2.951, -5.194], [-12.467, 0.0, -3.117], [-14.545, 1.348, -3.117], [-8.311, 0.0, -3.117], [-10.389, 1.348, -3.117], [-4.156, 0.0, -3.117], [-6.233, 1.348, -3.117], [0.0, 0.0, -3.117], [-2.078, 1.348, -3.117], [-12.467, 4.554, -1.039], [-8.311, 4.554, -1.039], [-4.156, 4.554, -1.039], [0.0, 4.554, -1.039], [-14.545, 2.951, -1.039], [-10.389, 2.951, -1.039], [-6.233, 2.951, -1.039], [-2.078, 2.951, -1.039], [-12.467, 0.0, 1.039], [-14.545, 1.348, 1.039], [-8.311, 0.0, 1.039], [-10.389, 1.348, 1.039], [-4.156, 0.0, 1.039], [-6.233, 1.348, 1.039], [0.0, 0.0, 1.039], [-2.078, 1.348, 1.039], [-12.467, 4.554, 3.117], [-8.311, 4.554, 3.117], [-4.156, 4.554, 3.117], [0.0, 4.554, 3.117], [-14.545, 2.951, 3.117], [-10.389, 2.951, 3.117], [-6.233, 2.951, 3.117], [-2.078, 2.951, 3.117], [-12.467, 0.0, 5.194], [-14.545, 1.348, 5.194], [-8.311, 0.0, 5.194], [-10.389, 1.348, 5.194], [-4.156, 0.0, 5.194], [-6.233, 1.348, 5.194], [0.0, 0.0, 5.194], [-2.078, 1.348, 5.194], [-16.62, 4.546, 7.257], [-12.462, 4.539, 7.272], [-4.155, 4.536, 7.276], [-14.542, 2.999, 7.187], [-2.074, 2.996, 7.19], [-8.31, 4.599, 7.406], [-10.367, 2.966, 7.273], [-6.253, 2.961, 7.282], [-14.574, 1.354, 9.189], [-2.038, 1.354, 9.195], [-16.616, 5.891, 9.315], [-12.542, 5.868, 9.354], [-4.068, 5.859, 9.364], [-10.443, 1.298, 9.293], [-6.184, 1.275, 9.295], [-8.322, 5.809, 9.671], [-14.924, 2.408, 11.499], [-1.632, 2.403, 11.5], [-11.214, 2.356, 11.519], [-5.416, 2.31, 11.531], [-16.603, 5.083, 11.696], [-12.907, 4.959, 11.693], [-3.664, 4.944, 11.7], [-9.607, 4.852, 11.801], [-6.869, 4.847, 11.811], [-14.899, 6.074, 13.761], [-1.656, 6.076, 13.768], [-11.536, 6.107, 13.837], [-5.008, 6.106, 13.852], [-16.591, 3.16, 13.831], [-13.192, 3.155, 13.857], [-3.36, 3.154, 13.865], [-8.264, 6.094, 13.957], [-9.87, 3.161, 14.016], [-6.666, 3.161, 14.035], [-16.587, 1.155, 14.945], [-13.227, 1.17, 14.982], [-3.319, 1.174, 14.997], [-14.899, 4.144, 14.956], [-1.653, 4.145, 14.964], [-11.562, 4.141, 15.032], [-9.917, 1.18, 15.092], [-4.979, 4.142, 15.052], [-6.622, 1.178, 15.108], [-8.272, 4.186, 15.147], [-16.588, 5.121, 16.453], [-14.92, 2.155, 16.46], [-1.632, 2.156, 16.465], [-13.261, 5.129, 16.481], [-3.286, 5.129, 16.49], [-11.601, 2.153, 16.531], [-4.941, 2.153, 16.542], [-9.939, 5.132, 16.569], [-6.602, 5.133, 16.578], [-8.27, 2.144, 16.607], [-3.279, 3.154, 17.776], [-1.621, 6.105, 17.749], [-6.604, 3.151, 17.832], [-4.936, 6.105, 17.81], [-9.938, 3.15, 17.822], [-8.271, 6.104, 17.843], [-13.267, 3.15, 17.759], [-11.609, 6.103, 17.793], [-16.586, 3.151, 17.736], [-14.926, 6.104, 17.739], [-6.6, 1.192, 19.22], [-4.937, 4.139, 19.189], [-9.938, 1.186, 19.211], [-8.269, 4.14, 19.215], [-13.269, 1.185, 19.153], [-11.605, 4.136, 19.175], [-16.589, 1.185, 19.13], [-14.929, 4.133, 19.129], [-3.28, 1.19, 19.17], [-1.622, 4.134, 19.138], [-4.94, 2.171, 20.531], [-3.284, 5.131, 20.507], [-8.268, 2.169, 20.545], [-6.603, 5.129, 20.538], [-11.601, 2.167, 20.51], [-9.934, 5.122, 20.521], [-14.927, 2.169, 20.48], [-13.267, 5.121, 20.483], [-1.624, 2.173, 20.491], [-16.588, 5.126, 20.474], [-8.266, 6.113, 21.874], [-6.607, 3.168, 21.88], [-11.595, 6.103, 21.836], [-9.93, 3.16, 21.859], [-14.925, 6.104, 21.798], [-13.261, 3.153, 21.811], [-1.627, 6.11, 21.817], [-16.591, 3.16, 21.806], [-4.947, 6.114, 21.864], [-3.288, 3.168, 21.846], [-6.604, 1.205, 23.269], [-4.948, 4.151, 23.262], [-9.928, 1.19, 23.239], [-8.264, 4.15, 23.259], [-13.259, 1.179, 23.197], [-11.59, 4.138, 23.222], [-16.593, 1.192, 23.198], [-14.926, 4.134, 23.194], [-3.294, 1.206, 23.244], [-1.63, 4.145, 23.211]]}}], "notes_on_the_results": {"notes": ["the search could add or remove atoms at the chemical potentials given, as if from a reservoir, and the interface energy includes what that gained; had the two crystals been their only source, with pure elements left over or the alloy's proportions shifted, the same cells would give 1.21 J/m², or less if those elements reacted in turn"]}, "run_times": ["structure search with the learned potential PET-MAD, 6 runs (94 to 217 atoms): 605 to 1,180 s each on 16 vCPUs (AMD EPYC).", "r²SCAN relaxation in our DFT code (217 atoms): 270 s on 60 vCPUs (Intel Xeon).", "r²SCAN single point in our DFT code (217 atoms): 456 s on 60 vCPUs (Intel Xeon)."]}